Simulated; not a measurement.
{"formula": "LiEuSb", "space_group": "Pnma", "property": "Mössbauer parameters", "of": {"nucleus": "151Eu"}, "method": {"name": "r²SCAN+rVV10", "program": "dft", "known_error": "In our tests its isomer shifts missed 26 measured ones by 1.3 mm/s on average, of a range of 14."}, "notes": ["The parameters are for atoms at rest. Velocities are for the γ ray of 21.54 keV. The coupling is eQVzz, for the ground level's tabulated quadrupole moment Q of +903 mb (Stone, IAEA, INDC(NDS)-0833, 2021).", "The isomer shift is against EuF₃, from the density at the nucleus by a straight line that is fitted to the measured shifts of 26 sites. It spreads the shifts of Eu(II) about half as widely again as they are measured. For Eu(III) it has held only in oxides and a fluoride. Beside Cl and Br, r²SCAN left that ion partly divalent, and its shift 4 mm/s too low. We haven't compared this nucleus's calculated couplings with measured ones.", "Spin–orbit coupling is left out, which can move the gradients at and beside Eu and Sb. In our tests it moved some heavy elements' by next to nothing, and Bi's in Bi₂Se₃ by over half.", "The gradients are those of the magnetic state, whose order, uneven filling of the orbitals or slight distortion can give a site a gradient or an asymmetry that the structure's symmetry forbids.", "In a metal, Eu that is really trivalent or of intermediate valence can come out too nearly divalent, with a shift that is several mm/s too low.", "The remaining notes are on the crystal's structure and ground state.", "r²SCAN can make the volume of a compound of divalent Eu 5% too small."], "caution": "The crystal's structure or ground state is in some doubt; see the notes after the results.", "values": {"sites": {"Eu": {"isomer_shift_mm_per_s": -10.6, "quadrupole_coupling_mm_per_s": 4.58, "Vzz_1e21_V_per_m2": 3.64, "asymmetry": 0.45, "Vzz_axis": "at 51° to its shortest bond (to Li)"}}}, "structure": {"cell": {"a": 7.79, "b": 4.749, "c": 8.296}, "sites": [["Li", "4c", 0.164, 0.25, 0.0772], ["Eu", "4c", 0.0034, 0.25, 0.7118], ["Sb", "4c", 0.2737, 0.25, 0.4078]], "relaxed_in": "r²SCAN+rVV10", "starting_structure": "a calculated one from the Materials Project"}, "ground_state": {"method": "r²SCAN+rVV10", "program": "dft", "energy_above_hull_meV_per_atom": 0, "magnetic_order": "ferromagnetic"}, "notes_on_the_results": {"notes": ["No hyperfine field is given, since in our tests at Eu and Gd its contact part was 3 to 8 times the whole measured field.", "The remaining notes are on the crystal's structure and ground state.", "r²SCAN puts europium's filled 4f states too high, which often closes a gap, and then makes its magnetic order unreliable. In that functional the crystal's electrons nearly fill whole bands, so the real one may well be a semiconductor.", "Spin–orbit coupling takes the ground state's density of states at the Fermi level from 0.15 to 0.70 per eV per atom. So large a change may come from a sharp peak, and is then unreliable.", "r²SCAN+rVV10 can choose the wrong magnetic order in a metal."]}, "run_times": {"this_property": ["r²SCAN+rVV10 single point with electric field gradients, 2 runs (12 atoms, spin-polarised): 50 s (300 k-points) and 84 s (600 k-points) on 16 vCPUs (AMD EPYC)."]}}